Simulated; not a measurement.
{"formula": "CaZn(CO3)2", "space_group": "R-3", "property": "point defect", "of": {"defect": "La on Ca's site"}, "method": {"name": "r²SCAN supercell at one k-point, searched from several starting structures in PBEsol, corrected for its size, and set against HSE06's band edges", "program": "VASP 6.6.1, with our DFT code for the band edges and the permittivity, and pydefect 0.10.1 for the correction"}, "notes": ["Charges from +1 to −1 were calculated, in a supercell of 80 atoms whose images lie 9.6 Å apart. There, at one mean-value k-point, away from Γ, VASP relaxed ten defect structures with PBEsol, and then, with r²SCAN, the best at each charge that the defect held. A relaxation stops, often at its first step in the second functional, once it is predicted to gain under 4 meV more in the first or 8 meV in the second, and that gain is counted. One that runs out of steps may have up to 50 meV left. The size correction (after Kumagai and Oba) uses a static permittivity of 8.0 to 9.9 by axis.", "Where La has a partly filled d or f shell, its levels are less sure, since r²SCAN misplaces such a shell.", "This La has its usual valence at a charge of +1, so at −1 the last electrons may be trapped on the host's atoms beside it. Only the nearest neighbours are listed, so longer bonds may be left out. HSE06 often makes so wide a gap too narrow, by a few tenths of an eV or, in the widest, by over 2 eV, so levels may lie further from one edge or both than is given, and one just inside the true gap may be missed. The edges' error also passes into the formation energies of charged states, and of those with a shallow or localised carrier.", "The remaining notes are on the crystal's structure and ground state.", "The gap in r²SCAN is typically 20 to 30% too narrow, by our tests."], "structure": {"cell": {"a": 4.812, "c": 16.017}, "sites": [["Ca", "3a", 0, 0, 0], ["Zn", "3b", 0, 0, 0.5], ["C", "6c", 0, 0, 0.2423], ["O", "18f", 0.0275, 0.2799, 0.2436]], "relaxed_in": "r²SCAN", "starting_structure": "a calculated one from the Materials Project"}, "values": {"host_band_gap_eV": 6.18, "stable_charges": [1, -1], "transition_levels": [{"charges": "+1/-1", "above_valence_band_eV": 5.06, "below_conduction_band_eV": 1.12}], "formation_energy_with_fermi_level_at_valence_band_top_eV": {"+1": -2.3, "0": 2.9, "-1": 7.81}, "formation_energy_with_fermi_level_in_mid_gap_eV": 0.79, "growth_for_these_energies": {"favours_the_defect": "most", "chemical_potentials_from_elements_at_0_K_eV": {"La": -6.83, "Ca": -5.27}, "in_equilibrium_with": ["elemental C", "solid CaCO₃ from the Materials Project", "solid ZnCO₃ from the Materials Project", "solid ZnO from the Materials Project", "solid La₂(CO₃)₃ from our own calculations"]}, "capture_of_a_carrier": {"charge_before": -1, "captures": "hole", "zero_phonon_line_eV": 4.9, "relaxation_energy_eV": 1.73, "mean_phonon_energy_meV": 92, "huang_rhys_factor": null, "classical_barrier_to_nonradiative_capture_eV": 1.46, "emission_peak_if_radiative_eV": 3.18, "emission_width_at_300_K_eV": 0.97}}, "ground_state": {"method": "r²SCAN", "program": "our DFT code", "energy_above_hull_meV_per_atom": 1, "magnetic_order": "none"}, "notes_on_the_results": {"notes": ["Aligned by the mean electrostatic potential, HSE06's valence-band top lies 0.94 eV below r²SCAN's, and its conduction-band bottom 0.48 eV above r²SCAN's, whose gap is 4.75 eV with the supercell's settings. Unless it is said below, a deep level stays put while those edges move, so its depth changes by that edge's shift.", "The level (+1/−1) takes more than one electron at once (negative U), and there the charge 0 lies 0.15 eV higher.", "At a charge of +1, it has 6 O at 2.44 Å, where Ca had 6 O at 2.36 Å. At a charge of −1, it has 1 C at 2.42 Å and 9 O at 2.48 to 2.91 Å, where Ca had 6 O at 2.36 Å, and lies 0.6 Å off the site, and one O atom has moved 0.8 Å away from the defect's site.", "At a charge of −1 the defect can capture a hole from the valence-band top, which frees 4.90 eV. The atoms then move, by 6.0 amu^½ Å in mass-weighted distance, and give 1.73 eV to phonons, so the emission peaks at 3.18 eV. Of that relaxation, 0.40 eV is the correction for the cell's size, mostly for the ions' polarisation beyond it. The motion and its forces are only those within the cell. By the forces that set off that motion, the phonons' mean energy is 92 meV, and so the Huang–Rhys factor is 19. That makes the band 0.94 eV wide at half its height in the cold, and 0.97 eV at 300 K. The two states' parabolas cross 1.5 eV up, which is the classical barrier to capture without light. Any error in HSE06's gap passes into these energies. This capture is at the level (0/−1), 4.90 eV above the valence-band top and 1.27 eV below the conduction-band bottom. That isn't among the levels above, since the state at a charge of 0 misses being stable by 0.15 eV where it comes nearest. In that state, with one unpaired electron and 42% of the atoms' spin on one C, it has 7 O at 2.34 to 2.76 Å and 1 C at 2.68 Å, where Ca had 6 O at 2.36 Å, and lies 0.3 Å off the site. Stiff modes rule the phonons' mean energy, and far softer ones the atoms' motion, so that Huang–Rhys factor can't be trusted. The hole is taken from its band's edge, though by this method it first traps itself in this crystal, by 0.79 eV, which would lower the zero-phonon line by as much. In our tests in GaN, this method's emission peaks were 0.15 to 0.9 eV too low.", "O₂ is taken as no richer than at 1000 K and 1 bar, and all else is at 0 K. With the Fermi level less than 2.30 eV above the valence-band top its energy is below zero, so it would form until it had pushed the Fermi level back."], "on_the_method": {"known_error": "Twenty donors' levels were 0.15 eV from measured ones on average, but the seven deeper than 0.1 eV were 0.4 off and the worst 1.4; formation energies were 0.5 eV off for Schottky and Frenkel pairs, nearly all in halides, and a like calculation of neutral oxygen vacancies was 0.8 eV off."}}, "run_times": {"this_property": ["Our DFT code, r²SCAN single point (10 atoms, 98 k-points): 5 s on 4 vCPUs (AMD EPYC).", "Our DFT code, HSE06 single point with band energies (10 atoms, 4×4×4 k-mesh, bands at 2 k-points): 18 s on 16 vCPUs (AMD EPYC).", "Our DFT code, r²SCAN single point with band energies (10 atoms, 196 k-points, bands at 4 k-points): 7 s on 4 vCPUs (AMD EPYC).", "Our DFT code, r²SCAN DFPT Γ-point phonons, permittivity and Born charges with their ground state (10 atoms, 98 k-points, further k-points of its own for the field's response): 14 s on 16 vCPUs (AMD EPYC).", "pydefect, finite-size charge corrections, 10 runs: 2 to 3 s each on 4 vCPUs (AMD EPYC), summing to 21 s.", "Its runs, timed or not, include those on the perfect crystal, and any on an element, but not those behind its hull of competing phases."]}}